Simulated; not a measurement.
{"material": "amorphous Sb₁₄Si₁₀Te₆₁Se₁₅", "family": "infrared chalcogenide glasses", "design": {"base": "Te", "second": "Si", "second_percent": 10, "third": "Sb", "third_percent": 14, "fourth": "Se", "fourth_percent": 15}, "nominal_atomic_percent": {"Sb": 14.0, "Se": 15.0, "Si": 10.0, "Te": 61.0}, "method": "One cell of this glass, which learned potentials quenched from the melt and DFT then relaxed. One cell's values scatter about the glass's. The melts were cooled under a load, which was chosen to bring six trial glasses near their measured densities. So fast a quench leaves more disorder than a real glass has, and the composition may really crystallise or unmix. VASP then calculated the cells in r²SCAN+rVV10 at one k-point, without spin. A cell counts as relaxed if no force is over 0.15 eV/Å. A learned potential proposes how the ions follow a strain or a field, and directions in which it slides are pinned. That can leave one cell's modulus a fifth too high. The moduli are Voigt's averages, an upper bound. Neighbours are counted within 0.4 Å of the sum of their covalent radii but not across four-membered rings, and their means are over the atoms. The mean bond length averages each kind of bond's median. The formation energy is from the elements' crystals and molecules, whose runs had their own cutoff and k-meshes, with no correction. The electrons' responses are plain r²SCAN's. The spectrum is of independent electrons on a finer mesh, with the empty bands raised by HSE06's shift. Tauc's line is fitted where α is 100,000 to 400,000 per cm. The index is at 1550 nm, from that spectrum alone. The index leaves out the defects' absorption, below the Tauc gap or under 0.25 eV in r²SCAN. A nearly gapless cell's index can be a fifth from the others'.", "check_against_measurements": {"summary": "Against measurements on chalcogenide films and glasses, this method's mean error, and its root-mean-square error in a change, were: density 3% low and 4% (32 cases, and 1 with no value); Young's modulus 14% low and 20% (32 cases); index 7% high and 11% (18 cases); dielectric constant κ 4% high and 24% (8 cases, and 2 with no value); Tauc gap 22% low and 29% (27 cases). Over amorphous materials of all sorts, they were 1% high and 2% for 50 bond lengths, and 1% high and 13% for 53 coordination numbers. Between like materials the Tauc gap did no better than predicting no change. There were too few cases to judge dielectric constant κ. No formation energy or thermal conductivity was compared.", "properties": {"density": {"bar": "met", "least_change_taken_as_resolved": "10%"}, "Young's modulus": {"bar": "missed, with an error in a change of 20%, against a bar of 13% and 44% for predicting no change", "least_change_taken_as_resolved": "22%"}, "refractive index": {"bar": "missed, with an error in a change of 11%, against a bar of 3.5% and 22% for predicting no change", "least_change_taken_as_resolved": "13%"}, "mean bond length": {"bar": "missed, with an error in a change of 2.7% among films, against a bar of 2% and 22% for predicting no change", "least_change_taken_as_resolved": "4%"}, "mean coordination number": {"bar": "missed, with an error in a change of 13% (15% among films), against a bar of 10% and 69% for predicting no change", "least_change_taken_as_resolved": "17%"}}, "failed": {"Tauc gap, between like materials": "an error in a change of 29%, against a bar of 9% and 24% for predicting no change"}}, "atoms_in_the_cell": {"Sb": 14, "Se": 15, "Si": 10, "Te": 61}, "density_g_per_cm3": 5.213, "youngs_modulus_gpa": 16.05, "mean_coordination": 2.46, "mean_bond_length_angstrom": 2.705, "formation_energy_ev_per_atom": -0.038, "refractive_index": 4.218, "tauc_gap_ev": 0.789, "bulk_modulus_gpa": 14.837, "shear_modulus_gpa": 6.081, "hse06_gap_between_levels_at_gamma_ev": 0.251, "failures": ["It gave no response to a field. Its gap in r²SCAN is under 0.25 eV, which is too narrow for a finite field."], "structure_from_the_learned_potential": {"cubic_cell_side_angstrom": 15.09, "positions_angstrom": {"Sb": [[10.763, 2.04, 2.344], [11.242, 13.52, 12.144], [5.179, 2.768, 7.066], [4.205, 9.789, 12.548], [7.643, 6.458, 2.501], [10.499, 1.943, 9.35], [12.039, 5.547, 13.515], [0.684, 4.037, 13.25], [3.649, 2.951, 10.714], [4.526, 4.983, 14.331], [0.21, 11.053, 14.263], [1.459, 0.95, 8.303], [12.144, 5.677, 7.302], [3.37, 14.638, 4.769]], "Se": [[15.047, 6.229, 14.632], [8.618, 1.771, 7.386], [10.337, 8.118, 4.293], [10.021, 11.217, 11.718], [1.008, 11.7, 4.71], [8.591, 1.209, 3.616], [12.848, 10.828, 2.927], [1.14, 8.977, 12.552], [12.485, 1.407, 11.878], [0.808, 9.367, 1.146], [13.08, 12.868, 6.137], [13.465, 9.201, 5.992], [13.317, 7.131, 2.718], [7.142, 13.49, 6.815], [10.012, 3.957, 13.001]], "Si": [[13.9, 11.16, 4.914], [0.243, 13.324, 6.185], [11.425, 2.249, 13.639], [1.445, 7.989, 14.561], [9.108, 14.723, 6.859], [12.477, 8.835, 3.963], [11.83, 9.916, 12.018], [11.292, 6.229, 3.336], [9.84, 14.632, 4.575], [8.251, 11.649, 6.027]], "Te": [[9.292, 12.269, 3.811], [1.098, 1.505, 11.15], [5.979, 10.566, 1.457], [0.842, 6.727, 5.66], [0.201, 14.952, 14.124], [2.681, 3.773, 7.914], [13.455, 4.439, 11.229], [4.939, 11.143, 4.017], [12.153, 15.084, 3.665], [7.39, 1.815, 10.746], [8.079, 5.167, 5.092], [4.151, 10.213, 8.268], [3.864, 7.615, 0.146], [12.774, 1.39, 7.72], [10.663, 13.782, 8.586], [0.717, 0.475, 5.133], [2.937, 8.809, 4.634], [10.127, 4.779, 8.988], [6.166, 13.508, 13.262], [7.951, 7.803, 14.104], [14.166, 3.797, 7.737], [10.035, 5.461, 1.33], [9.964, 0.595, 14.979], [10.03, 10.914, 7.726], [13.633, 7.075, 10.186], [2.357, 13.889, 12.57], [5.526, 5.952, 5.996], [13.098, 3.255, 0.16], [6.968, 10.335, 13.372], [11.052, 7.594, 11.288], [11.407, 13.095, 14.924], [3.158, 14.121, 1.954], [4.464, 11.811, 10.525], [7.224, 13.055, 0.878], [8.18, 14.049, 11.474], [1.422, 9.719, 8.554], [6.257, 4.267, 9.587], [11.347, 4.248, 4.845], [1.116, 13.115, 8.479], [2.496, 3.448, 0.668], [6.817, 9.611, 5.641], [14.092, 12.839, 11.751], [4.434, 6.796, 3.534], [3.229, 11.895, 14.382], [5.598, 7.817, 10.305], [4.358, 1.796, 13.48], [7.744, 9.47, 9.729], [4.291, 2.119, 4.209], [1.919, 4.253, 4.807], [8.823, 8.147, 7.529], [13.403, 10.648, 10.173], [7.007, 2.564, 13.388], [2.662, 5.469, 11.739], [1.697, 6.936, 8.38], [4.213, 0.288, 8.291], [12.468, 10.072, 14.451], [0.934, 5.116, 2.249], [0.12, 13.345, 1.245], [6.128, 4.265, 1.651], [5.864, 15.053, 2.288], [6.871, 6.059, 12.138]]}}, "structure_relaxed_by_dft": {"cubic_cell_side_angstrom": 15.167, "positions_angstrom": {"Sb": [[10.593, 2.109, 2.471], [11.263, 13.599, 12.153], [5.538, 2.737, 7.385], [4.339, 9.777, 12.674], [7.663, 6.613, 2.433], [10.632, 1.967, 9.46], [12.062, 5.579, 13.722], [0.684, 4.092, 13.369], [3.713, 2.935, 10.842], [4.541, 5.039, 14.423], [0.231, 11.067, 14.313], [1.814, 1.074, 8.243], [12.314, 5.732, 7.342], [3.192, 14.83, 4.55]], "Se": [[15.125, 6.208, 14.835], [8.784, 1.771, 7.466], [10.484, 8.112, 4.368], [10.037, 11.247, 11.817], [0.971, 11.84, 4.604], [8.513, 1.188, 3.768], [12.863, 10.885, 2.891], [1.135, 8.966, 12.667], [12.424, 1.267, 12.051], [0.815, 9.432, 1.172], [13.146, 12.984, 6.085], [13.609, 9.314, 5.949], [13.436, 7.145, 2.745], [7.251, 13.563, 6.97], [10.032, 3.98, 13.116]], "Si": [[13.953, 11.273, 4.848], [0.222, 13.506, 6.043], [11.41, 2.252, 13.762], [1.413, 7.989, 14.69], [9.233, 14.772, 6.971], [12.595, 8.877, 3.947], [11.847, 9.955, 12.13], [11.435, 6.22, 3.42], [9.841, 14.713, 4.668], [8.284, 11.707, 6.09]], "Te": [[9.362, 12.346, 3.908], [1.11, 1.676, 10.974], [5.802, 10.92, 1.524], [0.728, 6.611, 5.834], [0.512, 15.006, 13.815], [3.108, 3.988, 8.016], [13.502, 4.518, 11.39], [4.915, 11.437, 4.08], [12.115, 0.077, 3.692], [7.551, 1.886, 10.915], [8.195, 5.264, 4.954], [4.124, 10.043, 8.263], [3.809, 7.589, 0.28], [12.896, 1.43, 7.795], [10.887, 13.872, 8.627], [0.566, 0.614, 4.991], [2.657, 8.432, 4.891], [10.335, 4.799, 9.054], [6.229, 13.432, 12.909], [8.089, 7.826, 14.129], [14.305, 3.851, 7.94], [10.1, 5.53, 1.408], [9.884, 0.636, 15.07], [10.0, 10.796, 7.773], [13.49, 7.108, 10.278], [2.358, 13.392, 12.141], [5.793, 5.971, 6.202], [13.085, 3.271, 0.207], [7.059, 10.446, 13.481], [10.958, 7.642, 11.514], [11.396, 13.336, 14.982], [2.942, 14.27, 1.772], [4.644, 11.736, 10.532], [7.205, 13.286, 0.885], [8.292, 14.107, 11.251], [1.383, 9.837, 8.536], [6.579, 4.318, 9.574], [11.683, 4.199, 4.879], [1.216, 13.347, 8.31], [2.533, 3.32, 0.603], [6.759, 9.77, 5.501], [14.162, 12.879, 11.776], [4.411, 6.593, 3.821], [3.372, 12.014, 14.341], [5.502, 7.791, 10.403], [4.203, 1.536, 13.51], [7.603, 9.466, 9.721], [4.29, 2.253, 4.245], [2.065, 3.934, 4.882], [8.721, 8.223, 7.492], [13.399, 10.645, 10.261], [6.853, 2.459, 13.542], [2.652, 5.499, 11.847], [1.203, 7.048, 8.607], [4.524, 0.396, 8.804], [12.593, 10.209, 14.532], [1.064, 4.913, 2.399], [0.055, 13.602, 1.012], [6.196, 4.366, 1.658], [5.687, 0.16, 1.847], [6.873, 6.112, 12.297]]}}, "run_times": ["melt and quench on a learned NEP in LAMMPS, and an anneal on PET-MAD-S 1.6, 6 runs (100 atoms): 993 to 1,283 s each on 4 vCPUs (AMD EPYC).", "r²SCAN+rVV10 relaxation in VASP, 6 runs (100 atoms): 545 to 3,151 s each on 16 vCPUs (AMD EPYC, Intel Xeon).", "a step, with no result, 4 runs: 89 to 181 s each on 16 vCPUs (AMD EPYC).", "r²SCAN+rVV10 elastic constants in VASP, 6 runs (100 atoms): 919 to 1,625 s each on 16 vCPUs (AMD EPYC, Intel Xeon).", "HSE06 levels in VASP, 4 runs (100 atoms): 198 to 321 s each on 16 vCPUs (AMD EPYC, Intel Xeon).", "r²SCAN optical spectrum in VASP, 4 runs (100 atoms): 484 to 863 s each on 16 vCPUs (AMD EPYC, Intel Xeon)."]}